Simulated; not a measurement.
{"series": "Loss of NO from MCp(CO)2(NO) as a neutral molecule, in the gas", "what_changes": "the central atom, M", "about": "These values are gathered from the members' own records, and the series may have further members that aren't given here. A pair of members is compared in the methods that have both. The methods disagree on it if two put it in opposite orders, each by more than any stated margin, and it's otherwise too close to tell if one is within that margin. Signs are counted likewise. A percentage is null where the mean size is within the margin. Agreement between methods doesn't show that they're right.", "quantities": [{"quantity": "the reaction's enthalpy at 298 K, in kJ/mol", "methods_and_checks": ["Single points, in Gaussian bases, on PBE0-D3(BJ) structures, with shared vibrational and spin–orbit terms. CCSD(T) is in a triple-zeta basis, with MP2's correction to quadruple zeta. A member may never have been made. The check that follows covers only the members that are marked as within it. On 25 measured binding enthalpies of neutral ligands (mostly CO on transition metals, and amines and ethers on group 13), ωB97M-V is off by a mean of 13 kJ/mol (12%), and misses the marks that were set beforehand."], "members": [{"member": "CrCp(CO)2(NO)", "note": "ωB97M-V's reaction energy is 102 kJ/mol below CCSD(T)'s 318 (both electronic), so the main value is unsure. CCSD(T) is unsure for CrCp(CO)2(NO), whose T1 diagnostic is 0.055. Its own record has more doubts. ", "ωB97M-V": 206.5, "PBE0-D3(BJ)": 240.7, "r²SCAN-D4": 319.5, "ωB97M(2)": 409.0, "CCSD(T)": 308.2}, {"member": "MoCp(CO)2(NO)", "note": "ωB97M-V's reaction energy is 48 kJ/mol below CCSD(T)'s 359 (both electronic), so the main value is unsure. In ωB97M-V the quartet of MoCp(CO)2 is only 14 kJ/mol higher, which is too little to be sure of its spin.", "ωB97M-V": 302.0, "PBE0-D3(BJ)": 337.2, "r²SCAN-D4": 369.7, "ωB97M(2)": 359.4, "CCSD(T)": 350.1}, {"member": "WCp(CO)2(NO)", "note": "ωB97M-V's reaction energy is 54 kJ/mol below CCSD(T)'s 417 (both electronic), so the main value is unsure. The methods disagree on the spin of WCp(CO)2: the doublet is lower in r²SCAN-D4 and ωB97M(2). Every value is for the quartet. ", "ωB97M-V": 352.4, "PBE0-D3(BJ)": 391.5, "r²SCAN-D4": 426.6, "ωB97M(2)": 420.9, "CCSD(T)": 406.4}], "agreement": {"margin": 4.0, "all methods": {"on_each_member's_sign": {"agree": 3, "disagree": 0}, "on_each_pair's_order": {"agree": 2, "disagree": 1}}, "PBE0-D3(BJ) against ωB97M-V": {"on_each_member's_sign": {"agree": 3, "disagree": 0}, "on_each_pair's_order": {"agree": 3, "disagree": 0}, "mean_difference": 36.2, "mean_absolute_difference_as_percent_of_the_mean_size": 12.6, "mean_absolute_difference_in_changes_between_members_as_percent_of_their_mean_size": 3.4}, "r²SCAN-D4 against ωB97M-V": {"on_each_member's_sign": {"agree": 3, "disagree": 0}, "on_each_pair's_order": {"agree": 3, "disagree": 0}, "mean_difference": 85.0, "mean_absolute_difference_as_percent_of_the_mean_size": 29.6, "mean_absolute_difference_in_changes_between_members_as_percent_of_their_mean_size": 31.0}, "ωB97M(2) against ωB97M-V": {"on_each_member's_sign": {"agree": 3, "disagree": 0}, "on_each_pair's_order": {"agree": 2, "disagree": 1}, "mean_difference": 109.0, "mean_absolute_difference_as_percent_of_the_mean_size": 38.1, "mean_absolute_difference_in_changes_between_members_as_percent_of_their_mean_size": 99.5}, "CCSD(T) against ωB97M-V": {"on_each_member's_sign": {"agree": 3, "disagree": 0}, "on_each_pair's_order": {"agree": 3, "disagree": 0}, "mean_difference": 67.9, "mean_absolute_difference_as_percent_of_the_mean_size": 23.7, "mean_absolute_difference_in_changes_between_members_as_percent_of_their_mean_size": 36.7}}}, {"quantity": "the length of the bond that breaks, in Å", "methods_and_checks": ["Relaxed in PBE0-D3(BJ), in the DFT code. On 33 measured gas-phase bond lengths, PBE0-D3(BJ) is off by a mean of 0.009 Å (0.5%), and passes the marks that were set beforehand."], "members": [{"member": "CrCp(CO)2(NO)", "PBE0-D3(BJ)": 1.661}, {"member": "MoCp(CO)2(NO)", "PBE0-D3(BJ)": 1.797}, {"member": "WCp(CO)2(NO)", "PBE0-D3(BJ)": 1.808}]}]}